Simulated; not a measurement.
{"subject": "A step of wet etching: the Ge–Si bond of Ge(SiH₃)(OH)₂–SiH₃, attacked in water by HF with H₃O⁺, with 3 further water molecules", "context": "The cluster is a free molecule that stands for one site of SiGe, with no lattice to hold it. The etchant is met in acidified HF. Clusters and etchants are crossed systematically, so this needn't be a workable etch, and one step's rate isn't a film's etch rate.", "cluster_smiles": "[OH][Ge:1]([OH])([SiH3])[SiH3:2]", "etchant_smiles": "[FH:3].[OH3+]", "numbered_atoms": "1 is the centre, 2 leaves it, and 3 or an atom like it attacks. Protons on N, O, S and halogens are free to move, so the names are of the starting forms.", "total_charge": 1, "method": {"search": "A learned potential (OrbMol-v2), with a correction for the solvent that we fitted to DFT, searched at random for the complexes, intermediates and saddles, with protons passing directly or by way of the other molecules. It kept only paths on which the named etchant breaks the named bond, though a water may bind the centre too, and which leave the cluster's other bonds whole. So an attack by another of the molecules, on another bond or on a capping group may be faster. Most of that search ran on a quicker network that we taught to copy the potential, which then refined the lowest. All structures are closed shells, so no path by way of radicals, or of the solid's own electrons and holes, was searched.", "structures_and_vibrations": "B3LYP-D4 in PySCF, in a C-PCM continuum of water with SMD's radii (but at least 2 Å for metals), then converged the lowest candidates, followed each saddle downhill to both its ends by relaxations in short steps, and gave the vibrations, by differences of its forces. Its basis is def2-SVP on H to F, and def2-TZVP on heavier atoms without the main groups' f functions, with diffuse functions on N, chalcogens and halogens. Every structure, vibration and energy here is from DFT or beyond. ", "energies": "Final energies are single points by PySCF, in the def2-TZVPD basis with density fitting, in SMD's continuum of water at 25 °C, with SMD18's radii for Br and I and at least 2 Å for each metal. Elements past Kr have def2's scalar-relativistic core potentials, and there is no other relativity, no spin–orbit coupling and no counterpoise correction. The second continuum is C-PCM, with 1.2 times the van der Waals radii (1.32 Å for H, and at least 2.4 Å for metals) and no surface tensions. The values in a vacuum are on the same structures. There most ions with two or more negative charges don't bind their last electrons, which only the basis holds in. CCSD(T) is a composite estimate of its basis limit in a vacuum, with ωB97M-V's solvation energy added: Hartree–Fock in quadruple zeta, MP2's correlation extrapolated from triple and quadruple zeta (both by PySCF), and Psi4's DLPNO-CCSD(T) less its local MP2 in triple zeta, with its normal cut-offs, but for a tight one on pairs and looser ones on triples. The bases are jun-cc-pV(n+d)Z for H, B to F and Al to Cl, cc-pwCVnZ for the d block, and aug-cc-pwCVnZ less its highest diffuse shell for the heavier p block, with core potentials from Cu on. The d block's outer cores and the heavier p block's d shells are correlated, and other cores are frozen. On 14 small reactions of ours, the local approximation was 0.014 eV (0.6% of their mean size) from canonical CCSD(T) on average, and at most 0.04 eV (3%), and bound every complex a little too weakly.", "charges_and_bond_orders": "Charges, Wiberg's bond orders (both in intrinsic atomic orbitals) and frontier levels are ωB97M-V's in SMD. Atoms are numbered by their lines in that point's own structure, and angles are in degrees.", "free_energies": "A free energy adds to each method's energy the zero-point and thermal terms of a rigid rotor and harmonic oscillator, with Grimme's free-rotor entropy for soft modes, at 1 mol/L. Each state is the lowest arrangement that was found for it, with no symmetry number or entropy of conformers, so values are for one bond. Changes of conformer and of hydrogen bonds, the moves of protons away from an intermediate's centre or within the reactants' and products' complexes, and a metal's uptake of water are all taken to be fast.", "barriers_and_rates": "The barrier is the largest rise in free energy along the path, from the separate reactants, their complex, or any intermediate that is reached before that rise's top. B3LYP-D4, with estimated thermal terms, judges which minima off the path are so reached. But where such a minimum seemed deep enough to raise the barrier, and its way in lay within about 30 kJ/mol of that top, ωB97M-V at 25 °C settles it for all methods. Every method's barrier is along the path that is lowest by ωB97M-V, which needn't be its own lowest. Rates are Eyring's, with no tunnelling or recrossing. The continuum is that of pure water at 25 °C at every temperature, which is a rough stand-in for a hot or concentrated bath, and its own entropy is counted in the energy. Bringing molecules together costs a gas's entropy here, so a barrier from the separate reactants probably grows too fast with temperature, by roughly 15 kJ/mol in 100 K, and these rates give no reliable activation energy."}, "known_errors": "These calculations missed their check against measurements, in every method. On 31 measured rates of molecules in water, ωB97M-V's barriers are 13 kJ/mol (17%) off on average, which is over a hundredfold in rate. It orders 49 of 53 clearly different pairs of molecules' rates rightly, but its differences are about as far off as the measured ones are large. Against 19 etch rates of Si, Ge and their compounds, each taken as one site's barrier, it's 27 kJ/mol (30%) off, and orders only 16 of 21 clear pairs rightly, so it doesn't predict selectivities. Its 22 activation energies are 30 kJ/mol (51%) too low on average. No molecule tested an oxidation, fluoride's attack on Si, or any bond of Si or Ge but Si–O, and nothing tested HfO₂, ZrO₂, a low-k film or any III–V compound but AlN. For bonds of Ge, ωB97M-V rightly makes SiGe slower than Si in TMAH, but with a barrier 40 kJ/mol (46%) too high. That of Ge in H₂O₂ is 57 (83%) too high, which wrongly makes it slower than Si there, though it really etches far faster. In our own tests, three new searches in place of the one, with an earlier and less thorough way of following them up, moved 102 barriers by 4 kJ/mol (6%) on average, 13 of them by over 10, and by at most 26. Converging and vibrating the structures again in a triple-zeta basis on every atom moved 21 smaller cases' barriers by 1.2 kJ/mol (1.4%) on average, and by at most 4. The forces leave out the grid's response. Adding it, on a finer grid, moved 34 structures' free energies by 0.3 kJ/mol on average (0.4% of a typical barrier), and by at most 3.", "separate_reactants": {"about": "The zero of every level is the cluster alone at 1 mol/L, and the etchant together with its waters at 1 mol/L, each in the continuum. That leaves out the coming together of HF and H₃O⁺ from a dilute bath, whose free energy is +21 kJ/mol by ωB97M-V at 1 mol/L, from three waters round each.", "cluster": {"centre": "Ge2", "centre's_charge": 0.85, "centre's_neighbours": [{"atoms": "Ge2–Si5", "group": "SiH₃, which leaves", "length_ang": 2.409, "bond_order": 0.93, "charge": 0.41}, {"atoms": "Ge2–O1", "group": "OH", "length_ang": 1.83, "bond_order": 0.74, "charge": -0.89, "hydrogen_bonds_accepted": 0, "angle_from_the_leaving_atom": 109}, {"atoms": "Ge2–O3", "group": "OH", "length_ang": 1.83, "bond_order": 0.74, "charge": -0.89, "hydrogen_bonds_accepted": 0, "angle_from_the_leaving_atom": 110}, {"atoms": "Ge2–Si4", "group": "SiH₃", "length_ang": 2.398, "bond_order": 0.96, "charge": 0.44, "angle_from_the_leaving_atom": 123}], "highest_filled_eV": -9.511, "lowest_empty_eV": 0.824}, "etchant_with_its_waters": {"molecules": "HF + H₃O⁺ + 3 H₂O", "highest_filled_eV": -12.274, "imaginary_modes_counted_as_real_per_cm": ["30i"]}}, "mechanism": "associative: the centre takes a new group, and the bond breaks afterwards", "lowest_path_found": [{"point": "the reactants' complex", "molecules": "GeSi₂H₈O₂ + HF + H₃O⁺ + 3 H₂O", "free_energy_at_25_C_kJ_per_mol": {"ωB97M-V": 9.2, "PBE0-D3(BJ)": 3.1, "r²SCAN-D4": 5.5, "LC-ωPBE-D3(BJ)": 8.2, "ωB97M-V in C-PCM": 3.4}, "energy_without_thermal_terms_by_ωB97M-V_kJ_per_mol": -52.4, "centre": "Ge2", "centre's_charge": 0.83, "centre's_neighbours": [{"atoms": "Ge2–Si5", "group": "SiH₃, which leaves", "length_ang": 2.401, "bond_order": 0.95, "charge": 0.45}, {"atoms": "Ge2–O1", "group": "OH", "length_ang": 1.827, "bond_order": 0.74, "charge": -0.83, "hydrogen_bonds_accepted": 1, "angle_from_the_leaving_atom": 104}, {"atoms": "Ge2–O3", "group": "OH", "length_ang": 1.856, "bond_order": 0.69, "charge": -0.81, "hydrogen_bonds_accepted": 1, "angle_from_the_leaving_atom": 104}, {"atoms": "Ge2–Si4", "group": "SiH₃", "length_ang": 2.411, "bond_order": 0.94, "charge": 0.44, "angle_from_the_leaving_atom": 126}]}, {"point": "saddle 1", "what": "Between the two ends of its descents, Ge2–F6 forms and H21 moves from F6 to O10.", "unstable_mode_per_cm": "138i", "that_mode_mostly_changes": ["F6–H21", "Ge2–F6", "O10–H21"], "free_energy_at_25_C_kJ_per_mol": {"ωB97M-V": 11.6, "PBE0-D3(BJ)": 19.8, "r²SCAN-D4": 17.4, "LC-ωPBE-D3(BJ)": 17.0, "ωB97M-V in C-PCM": 4.7}, "energy_without_thermal_terms_by_ωB97M-V_kJ_per_mol": -40.6, "centre": "Ge2", "centre's_charge": 0.82, "centre's_neighbours": [{"atoms": "Ge2–Si5", "group": "SiH₃, which leaves", "length_ang": 2.394, "bond_order": 0.95, "charge": 0.47}, {"atoms": "Ge2–O1", "group": "OH₂", "length_ang": 2.011, "bond_order": 0.45, "charge": -0.71, "hydrogen_bonds_accepted": 0, "angle_from_the_leaving_atom": 101}, {"atoms": "Ge2–O3", "group": "OH", "length_ang": 1.819, "bond_order": 0.77, "charge": -0.81, "hydrogen_bonds_accepted": 1, "angle_from_the_leaving_atom": 109}, {"atoms": "Ge2–Si4", "group": "SiH₃", "length_ang": 2.396, "bond_order": 0.94, "charge": 0.47, "angle_from_the_leaving_atom": 131}, {"atoms": "Ge2–F6", "group": "F", "length_ang": 2.363, "bond_order": 0.17, "charge": -0.6, "hydrogen_bonds_accepted": 1, "angle_from_the_leaving_atom": 81}], "other_changing_bonds": [{"atoms": "F6–H21", "length_ang": 1.174, "bond_order": 0.38}, {"atoms": "O10–H21", "length_ang": 1.175, "bond_order": 0.45}]}, {"point": "intermediate 1", "what": "an adduct", "molecules": "GeSi₂H₉O₂F + H₃O⁺ + 3 H₂O", "free_energy_at_25_C_kJ_per_mol": {"ωB97M-V": -2.9, "PBE0-D3(BJ)": 6.0, "r²SCAN-D4": 4.5, "LC-ωPBE-D3(BJ)": 6.1, "ωB97M-V in C-PCM": -8.5}, "energy_without_thermal_terms_by_ωB97M-V_kJ_per_mol": -69.8, "centre": "Ge2", "centre's_charge": 0.89, "centre's_neighbours": [{"atoms": "Ge2–Si5", "group": "SiH₃, which leaves", "length_ang": 2.403, "bond_order": 0.94, "charge": 0.43}, {"atoms": "Ge2–O1", "group": "OH", "length_ang": 1.85, "bond_order": 0.68, "charge": -0.8, "hydrogen_bonds_accepted": 1, "angle_from_the_leaving_atom": 113}, {"atoms": "Ge2–O3", "group": "OH₂", "length_ang": 2.448, "bond_order": 0.19, "charge": -0.76, "hydrogen_bonds_accepted": 0, "angle_from_the_leaving_atom": 84}, {"atoms": "Ge2–Si4", "group": "SiH₃", "length_ang": 2.401, "bond_order": 0.94, "charge": 0.45, "angle_from_the_leaving_atom": 129}, {"atoms": "Ge2–F6", "group": "F", "length_ang": 1.859, "bond_order": 0.52, "charge": -0.64, "hydrogen_bonds_accepted": 0, "angle_from_the_leaving_atom": 99}]}, {"point": "saddle 2", "what": "Between the two ends of its descents, Ge2–Si5 breaks and H21 moves from O1 to O7.", "unstable_mode_per_cm": "32i", "that_mode_mostly_changes": ["O7–H21", "Ge2–Si5", "O1–H21"], "free_energy_at_25_C_kJ_per_mol": {"ωB97M-V": 157.6, "PBE0-D3(BJ)": 156.4, "r²SCAN-D4": 155.8, "LC-ωPBE-D3(BJ)": 174.0, "ωB97M-V in C-PCM": 173.7}, "energy_without_thermal_terms_by_ωB97M-V_kJ_per_mol": 94.7, "note": "By ωB97M-V, with the thermal terms, it lies under a neighbouring minimum, and so is no barrier from that side.", "centre": "Ge2", "centre's_charge": 1.35, "centre's_neighbours": [{"atoms": "Ge2–Si5", "group": "SiH₃, which leaves", "length_ang": 3.672, "bond_order": 0.08, "charge": -0.26}, {"atoms": "Ge2–O1", "group": "OH₂", "length_ang": 1.867, "bond_order": 0.61, "charge": -0.71, "hydrogen_bonds_accepted": 0, "angle_from_the_leaving_atom": 96}, {"atoms": "Ge2–O3", "group": "OH", "length_ang": 1.799, "bond_order": 0.75, "charge": -0.81, "hydrogen_bonds_accepted": 1, "angle_from_the_leaving_atom": 64}, {"atoms": "Ge2–Si4", "group": "SiH₃", "length_ang": 2.392, "bond_order": 0.91, "charge": 0.49, "angle_from_the_leaving_atom": 72}, {"atoms": "Ge2–F6", "group": "F", "length_ang": 1.776, "bond_order": 0.64, "charge": -0.57, "hydrogen_bonds_accepted": 0, "angle_from_the_leaving_atom": 161}], "other_changing_bonds": [{"atoms": "O1–H21", "length_ang": 1.117, "bond_order": 0.52}, {"atoms": "O7–H21", "length_ang": 1.33, "bond_order": 0.32}]}, {"point": "intermediate 2", "what": "an intermediate with the bond broken and a new group on the centre", "molecules": "GeSiH₅O₂F + SiH₃⁻ + 2 H₃O⁺ + 2 H₂O", "free_energy_at_25_C_kJ_per_mol": {"ωB97M-V": 159.0, "PBE0-D3(BJ)": 158.2, "r²SCAN-D4": 157.3, "LC-ωPBE-D3(BJ)": 175.1, "ωB97M-V in C-PCM": 177.2}, "energy_without_thermal_terms_by_ωB97M-V_kJ_per_mol": 90.1, "centre": "Ge2", "centre's_charge": 1.35, "centre's_neighbours": [{"atoms": "Ge2–Si5", "group": "SiH₃, which leaves", "length_ang": 3.859, "bond_order": 0.04, "charge": -0.24}, {"atoms": "Ge2–O1", "group": "OH", "length_ang": 1.813, "bond_order": 0.72, "charge": -0.81, "hydrogen_bonds_accepted": 1, "angle_from_the_leaving_atom": 97}, {"atoms": "Ge2–O3", "group": "OH", "length_ang": 1.807, "bond_order": 0.73, "charge": -0.82, "hydrogen_bonds_accepted": 1, "angle_from_the_leaving_atom": 58}, {"atoms": "Ge2–Si4", "group": "SiH₃", "length_ang": 2.393, "bond_order": 0.92, "charge": 0.46, "angle_from_the_leaving_atom": 72}, {"atoms": "Ge2–F6", "group": "F", "length_ang": 1.78, "bond_order": 0.63, "charge": -0.58, "hydrogen_bonds_accepted": 0, "angle_from_the_leaving_atom": 155}]}, {"point": "saddle 3", "what": "Between the two ends of its descents, H12 moves from O3 to Si5 and H23 moves from O8 to O3.", "unstable_mode_per_cm": "714i", "that_mode_mostly_changes": ["Si5–H12", "O3–H12"], "free_energy_at_25_C_kJ_per_mol": {"ωB97M-V": 155.9, "PBE0-D3(BJ)": 150.0, "r²SCAN-D4": 144.1, "LC-ωPBE-D3(BJ)": 166.9, "ωB97M-V in C-PCM": 171.5}, "energy_without_thermal_terms_by_ωB97M-V_kJ_per_mol": 98.9, "note": "By ωB97M-V, with the thermal terms, it lies under a neighbouring minimum, and so is no barrier from that side.", "centre": "Ge2", "centre's_charge": 1.36, "centre's_neighbours": [{"atoms": "Ge2–Si5", "group": "SiH₃, which leaves", "length_ang": 4.066, "bond_order": 0, "charge": -0.1}, {"atoms": "Ge2–O1", "group": "OH", "length_ang": 1.816, "bond_order": 0.72, "charge": -0.8, "hydrogen_bonds_accepted": 1, "angle_from_the_leaving_atom": 114}, {"atoms": "Ge2–O3", "group": "OH", "length_ang": 1.783, "bond_order": 0.79, "charge": -0.85, "hydrogen_bonds_accepted": 1, "angle_from_the_leaving_atom": 46}, {"atoms": "Ge2–Si4", "group": "SiH₃", "length_ang": 2.394, "bond_order": 0.92, "charge": 0.45, "angle_from_the_leaving_atom": 75}, {"atoms": "Ge2–F6", "group": "F", "length_ang": 1.785, "bond_order": 0.62, "charge": -0.58, "hydrogen_bonds_accepted": 0, "angle_from_the_leaving_atom": 138}], "other_changing_bonds": [{"atoms": "O3–H12", "length_ang": 1.142, "bond_order": 0.49}, {"atoms": "O3–H23", "length_ang": 1.417, "bond_order": 0.26}, {"atoms": "Si5–H12", "length_ang": 1.959, "bond_order": 0.42}, {"atoms": "O8–H23", "length_ang": 1.072, "bond_order": 0.57}]}, {"point": "the products' complex", "molecules": "GeSiH₅O₂F + SiH₄ + H₃O⁺ + 3 H₂O", "free_energy_at_25_C_kJ_per_mol": {"ωB97M-V": -31.1, "PBE0-D3(BJ)": -13.4, "r²SCAN-D4": -22.4, "LC-ωPBE-D3(BJ)": -20.0, "ωB97M-V in C-PCM": -31.9}, "energy_without_thermal_terms_by_ωB97M-V_kJ_per_mol": -88.8, "centre": "Ge2", "centre's_charge": 1.38, "centre's_neighbours": [{"atoms": "Ge2–Si5", "group": "SiH₄, which leaves", "length_ang": 4.105, "bond_order": 0, "charge": 0.57}, {"atoms": "Ge2–O1", "group": "OH", "length_ang": 1.798, "bond_order": 0.75, "charge": -0.82, "hydrogen_bonds_accepted": 1}, {"atoms": "Ge2–O3", "group": "OH", "length_ang": 1.789, "bond_order": 0.77, "charge": -0.82, "hydrogen_bonds_accepted": 1}, {"atoms": "Ge2–Si4", "group": "SiH₃", "length_ang": 2.404, "bond_order": 0.9, "charge": 0.45}, {"atoms": "Ge2–F6", "group": "F", "length_ang": 1.785, "bond_order": 0.61, "charge": -0.59, "hydrogen_bonds_accepted": 0}], "imaginary_modes_counted_as_real_per_cm": ["18i"]}], "barrier": {"at_25_C_kJ_per_mol": {"ωB97M-V": 161.9, "PBE0-D3(BJ)": 158.2, "r²SCAN-D4": 157.3, "LC-ωPBE-D3(BJ)": 175.1, "ωB97M-V in C-PCM": 185.8}, "range_over_the_methods_kJ_per_mol": 28.5, "that_range_as_percent_of_ωB97M-V's_barrier": 18, "by_ωB97M-V_it_runs": "from intermediate 1 to intermediate 2", "its_parts_by_ωB97M-V_kJ_per_mol": {"energy_in_a_vacuum": 254.0, "the_continuum": -94.1, "zero_point_energy": -2.9, "thermal_enthalpy": -4.7, "minus_T_times_entropy": 9.5}, "the_same_rise_by_the_structures'_B3LYP-D4_kJ_per_mol": 168.6}, "rates": [{"celsius": 25, "barrier_by_ωB97M-V_kJ_per_mol": 161.9, "log10_of_the_rate_per_second_with_1_mol_per_L_of_etchant_with_its_parts_together": {"ωB97M-V": -15.6, "PBE0-D3(BJ)": -14.9, "r²SCAN-D4": -14.8, "LC-ωPBE-D3(BJ)": -17.9, "ωB97M-V in C-PCM": -19.8}}, {"celsius": 80, "barrier_by_ωB97M-V_kJ_per_mol": 169.5, "log10_of_the_rate_per_second_with_1_mol_per_L_of_etchant_with_its_parts_together": {"ωB97M-V": -12.2, "PBE0-D3(BJ)": -12.1, "r²SCAN-D4": -12.0, "LC-ωPBE-D3(BJ)": -14.6, "ωB97M-V in C-PCM": -14.9}}], "another_path": {"mechanism": "associative: the centre takes a new group, and the bond breaks afterwards", "points": ["the reactants' complex", "saddle 1", "intermediate 1", {"point": "saddle 4", "what": "Between the two ends of its descents, Ge2–Si5 breaks, H20 moves from O7 to Si5 and H21 moves from O1 to O7.", "unstable_mode_per_cm": "142i", "that_mode_mostly_changes": ["Ge2–Si5", "Si5–H20", "O1–H21"], "free_energy_at_25_C_kJ_per_mol": {"ωB97M-V": 164.6, "PBE0-D3(BJ)": 161.1, "r²SCAN-D4": 157.4, "LC-ωPBE-D3(BJ)": 180.0, "ωB97M-V in C-PCM": 175.7}, "energy_without_thermal_terms_by_ωB97M-V_kJ_per_mol": 94.4, "centre": "Ge2", "centre's_charge": 1.27, "centre's_neighbours": [{"atoms": "Ge2–Si5", "group": "SiH₃, which leaves", "length_ang": 3.306, "bond_order": 0.23, "charge": -0.22}, {"atoms": "Ge2–O1", "group": "OH", "length_ang": 1.824, "bond_order": 0.71, "charge": -0.8, "hydrogen_bonds_accepted": 1, "angle_from_the_leaving_atom": 96}, {"atoms": "Ge2–O3", "group": "OH", "length_ang": 1.827, "bond_order": 0.7, "charge": -0.79, "hydrogen_bonds_accepted": 1, "angle_from_the_leaving_atom": 78}, {"atoms": "Ge2–Si4", "group": "SiH₃", "length_ang": 2.391, "bond_order": 0.91, "charge": 0.48, "angle_from_the_leaving_atom": 76}, {"atoms": "Ge2–F6", "group": "F", "length_ang": 1.82, "bond_order": 0.55, "charge": -0.62, "hydrogen_bonds_accepted": 0, "angle_from_the_leaving_atom": 166}], "other_changing_bonds": [{"atoms": "O1–H21", "length_ang": 1.453, "bond_order": 0.23}, {"atoms": "Si5–H20", "length_ang": 2.286, "bond_order": 0.15}, {"atoms": "O7–H21", "length_ang": 1.054, "bond_order": 0.6}]}, "the products' complex"], "barrier_at_25_C_kJ_per_mol": {"ωB97M-V": 167.5, "PBE0-D3(BJ)": 161.1, "r²SCAN-D4": 157.4, "LC-ωPBE-D3(BJ)": 180.0, "ωB97M-V in C-PCM": 184.2}}, "other_minima": [{"point": "intermediate 3", "what": "an adduct", "molecules": "GeSi₂H₁₀O₂F⁺ + 4 H₂O", "free_energy_at_25_C_kJ_per_mol": {"ωB97M-V": -2.2, "PBE0-D3(BJ)": 9.6, "r²SCAN-D4": 7.3, "LC-ωPBE-D3(BJ)": 9.1, "ωB97M-V in C-PCM": -8.1}, "energy_without_thermal_terms_by_ωB97M-V_kJ_per_mol": -67.1, "centre": "Ge2", "centre's_charge": 0.87, "centre's_neighbours": [{"atoms": "Ge2–Si5", "group": "SiH₃, which leaves", "length_ang": 2.405, "bond_order": 0.94, "charge": 0.46}, {"atoms": "Ge2–O1", "group": "OH₂", "length_ang": 1.904, "bond_order": 0.59, "charge": -0.69, "hydrogen_bonds_accepted": 0, "angle_from_the_leaving_atom": 110}, {"atoms": "Ge2–O3", "group": "OH₂", "length_ang": 2.48, "bond_order": 0.18, "charge": -0.75, "hydrogen_bonds_accepted": 0, "angle_from_the_leaving_atom": 87}, {"atoms": "Ge2–Si4", "group": "SiH₃", "length_ang": 2.4, "bond_order": 0.94, "charge": 0.48, "angle_from_the_leaving_atom": 134}, {"atoms": "Ge2–F6", "group": "F", "length_ang": 1.843, "bond_order": 0.54, "charge": -0.62, "hydrogen_bonds_accepted": 0, "angle_from_the_leaving_atom": 98}]}, {"point": "intermediate 4", "what": "an adduct", "molecules": "GeSi₂H₁₁O₃⁺ + HF + 3 H₂O", "free_energy_at_25_C_kJ_per_mol": {"ωB97M-V": 15.9, "PBE0-D3(BJ)": 23.4, "r²SCAN-D4": 23.6, "LC-ωPBE-D3(BJ)": 23.8, "ωB97M-V in C-PCM": 9.5}, "energy_without_thermal_terms_by_ωB97M-V_kJ_per_mol": -50.3, "centre": "Ge2", "centre's_charge": 0.8, "centre's_neighbours": [{"atoms": "Ge2–Si5", "group": "SiH₃, which leaves", "length_ang": 2.402, "bond_order": 0.94, "charge": 0.48}, {"atoms": "Ge2–O1", "group": "OH", "length_ang": 1.821, "bond_order": 0.76, "charge": -0.81, "hydrogen_bonds_accepted": 1, "angle_from_the_leaving_atom": 114}, {"atoms": "Ge2–O3", "group": "OH₂", "length_ang": 2.295, "bond_order": 0.26, "charge": -0.72, "hydrogen_bonds_accepted": 0, "angle_from_the_leaving_atom": 87}, {"atoms": "Ge2–Si4", "group": "SiH₃", "length_ang": 2.405, "bond_order": 0.94, "charge": 0.47, "angle_from_the_leaving_atom": 130}, {"atoms": "Ge2–O9", "group": "OH₂", "length_ang": 2.098, "bond_order": 0.38, "charge": -0.7, "hydrogen_bonds_accepted": 0, "angle_from_the_leaving_atom": 94}]}], "net_reaction": {"about": "That bond's reaction with the neutral reagent, between separate molecules in the continuum with no explicit water, each at 1 mol/L but for water, which is pure. Against eight measured equilibria, ωB97M-V's net reactions are 28 kJ/mol (109%) too favourable for the four in which HF replaces a borate's OH, and 6 (47%) off on average for the rest. Against the NBS tables (Wagman et al., J. Phys. Chem. Ref. Data 11, Suppl. 2, 1982), ωB97M-V in SMD hydrates a lone HF 14 kJ/mol (43%) too weakly, and a water 4 kJ/mol (16%) too strongly, which by itself makes the side with HF too high.", "smiles": "F + [OH][Ge]([OH])([SiH3])[SiH3] >> [OH][Ge]([OH])([F])[SiH3] + [SiH4]", "free_energy_at_25_C_kJ_per_mol": {"ωB97M-V": -73.9, "PBE0-D3(BJ)": -56.6, "r²SCAN-D4": -72.8, "LC-ωPBE-D3(BJ)": -64.5, "CCSD(T)": -65.0, "ωB97M-V in C-PCM": -73.4}, "energy_without_thermal_terms_by_ωB97M-V_kJ_per_mol": -66.2}, "other_saddles_or_held_points": {"about": "These are the structures' own B3LYP-D4 energies, with no thermal terms, above the reactants' complex. None is on the paths above.", "list": [{"between": ["intermediate 4", "an adduct"], "is_a_saddle": true, "energy_kJ_per_mol": 30.1, "changing_bonds_ang": ["O–H 1.11", "Ge–O 2.18", "F–H 1.25"]}, {"between": ["the reactants' complex", "intermediate 4"], "is_a_saddle": true, "energy_kJ_per_mol": 36.1, "changing_bonds_ang": ["Ge–O 2.56", "O–H 1.19", "F–H 1.73", "F–H 1.16"]}, {"between": ["intermediate 4", "intermediate 3"], "is_a_saddle": true, "energy_kJ_per_mol": 74.4, "changing_bonds_ang": ["Ge–F 2.67", "O–H 1.06", "F–H 1.37"]}, {"between": ["intermediate 2", "a side reaction's product"], "is_a_saddle": true, "energy_kJ_per_mol": 164.7, "changing_bonds_ang": ["O–H 1.49", "Ge–Si 3.65", "O–H 1.04"]}, {"between": ["the products' complex", "an intermediate with the bond broken and a new group on the centre"], "is_a_saddle": true, "energy_kJ_per_mol": 165.3, "changing_bonds_ang": ["O–H 1.11", "O–H 1.49", "Si–H 2.00", "O–H 1.04"]}, {"between": ["the products' complex", "a side reaction's product"], "is_a_saddle": true, "energy_kJ_per_mol": 170.3, "changing_bonds_ang": ["Ge–Si 3.31", "Si–H 2.09", "O–H 1.08", "O–H 1.03", "O–H 1.53"]}, {"between": ["the reactants' complex", "intermediate 2"], "is_a_saddle": true, "energy_kJ_per_mol": 177.2, "changing_bonds_ang": ["Ge–Si 3.55"]}, {"between": ["the products' complex", "intermediate 3"], "is_a_saddle": true, "energy_kJ_per_mol": 178.7, "changing_bonds_ang": ["Ge–Si 3.33", "O–H 1.51", "Si–H 2.15", "O–H 1.06", "O–H 1.05", "O–H 1.03", "O–H 1.48"]}]}, "starts_in_the_search": 8599, "series": ["Ge–SiH₃, with OH or SiH₃ on the centre, in which what changes is the number of SiH₃ groups on the centre", "Ge(SiH₃)–SiH₃, with H or OH on the centre, in which what changes is the number of OH groups on the centre", "Ge(SiH₃)–SiH₃, with OH or F on the centre, in which what changes is the number of F groups on the centre", "M(OH)₂ with two M′H₃ groups, one of which leaves, in which what changes is the elements M and M′", "Ge(SiH₃)(OH)₂–SiH₃ with each etchant"], "structures_ang": {"the separate cluster": ["O -0.869 -1.745 0.795", "Ge -0.064 -0.153 0.389", "O 0.074 0.758 1.970", "Si 2.197 -0.765 -0.128", "Si -1.464 1.079 -1.136", "H -1.830 -1.659 0.901", "H -0.764 1.171 2.234", "H 2.761 -1.532 1.010", "H 2.994 0.466 -0.354", "H 2.204 -1.599 -1.355", "H -0.835 2.392 -1.423", "H -1.609 0.303 -2.392", "H -2.795 1.282 -0.510"], "the reactants' complex": ["O 0.844 0.404 -0.677", "Ge -0.605 -0.474 -1.360", "O -1.540 -1.026 0.144", "Si 0.182 -2.417 -2.551", "Si -1.983 1.265 -2.278", "F -1.118 2.736 1.810", "O 0.675 2.809 0.281", "O -1.170 0.233 2.336", "O 1.203 -0.344 3.034", "O 2.426 -1.311 0.776", "H 1.467 -0.190 -0.192", "H -1.432 -1.968 0.355", "H 1.042 -1.947 -3.664", "H 0.966 -3.253 -1.608", "H -0.978 -3.176 -3.076", "H -1.203 2.021 -3.286", "H -3.170 0.640 -2.909", "H -2.398 2.156 -1.167", "H -0.297 2.802 1.084", "H 0.764 1.877 -0.107", "H 0.490 3.403 -0.464", "H 1.681 -0.752 2.271", "H -1.188 1.223 2.152", "H -1.338 -0.257 1.446", "H 1.246 -0.994 3.753", "H -0.207 -0.011 2.638", "H 2.250 -2.236 0.537", "H 3.391 -1.213 0.720"], "saddle 1": ["O 1.352 -1.013 -1.097", "Ge 0.332 -0.260 0.464", "O -1.170 -1.184 0.020", "Si 1.649 -1.217 2.221", "Si 0.062 2.019 -0.219", "F -0.794 0.555 2.375", "O -3.601 -0.005 -0.016", "O 0.069 -0.568 -3.343", "O 3.830 -0.159 -1.157", "O -3.046 1.194 2.194", "H 2.306 -0.693 -1.171", "H 0.575 -0.045 -3.986", "H 2.765 -2.001 1.638", "H 0.766 -2.099 3.021", "H 2.181 -0.113 3.054", "H -1.386 2.327 -0.251", "H 0.755 2.876 0.771", "H 0.660 2.209 -1.562", "H -3.577 0.815 2.915", "H -1.189 -2.084 0.383", "H -1.923 0.869 2.318", "H -2.721 -0.458 -0.095", "H 0.902 -0.856 -1.986", "H -0.159 -1.386 -3.814", "H 4.450 -0.763 -1.596", "H 3.927 0.684 -1.630", "H -3.364 0.760 1.324", "H -3.652 0.597 -0.775"], "intermediate 1": ["O -0.167 -1.200 -1.243", "Ge 1.392 -0.227 -1.459", "O 0.676 0.691 0.695", "Si 3.182 -1.059 -0.091", "Si 1.000 2.003 -2.265", "F 1.791 -1.061 -3.073", "O -2.362 -0.220 -0.450", "O -2.679 -1.585 1.676", "O -0.044 -1.377 2.402", "O -1.698 2.189 0.374", "H -0.296 -1.789 -2.005", "H -0.106 1.281 0.643", "H 2.604 -1.875 1.004", "H 3.930 0.091 0.471", "H 4.086 -1.892 -0.921", "H -0.464 2.218 -2.369", "H 1.630 2.143 -3.601", "H 1.588 2.983 -1.320", "H -3.245 -1.168 2.344", "H -1.464 -0.598 -0.811", "H -2.182 0.731 -0.171", "H -2.559 -0.752 0.415", "H 0.412 -0.025 1.318", "H -1.762 -1.558 2.047", "H 0.161 -1.213 3.337", "H 0.490 -2.152 2.161", "H -2.162 2.511 1.165", "H -1.753 2.911 -0.274"], "saddle 2": ["O 0.525 -0.872 -1.303", "Ge -0.372 0.717 -1.698", "O -1.565 0.928 -0.367", "Si 1.115 2.434 -2.446", "Si 0.811 2.552 1.255", "F -1.451 0.059 -2.945", "O 1.742 -0.897 0.819", "O -2.118 -1.297 0.806", "O -0.260 -1.476 2.617", "O -1.197 -2.883 -1.087", "H -0.078 -1.677 -1.295", "H -1.060 1.513 0.285", "H 2.340 2.278 -1.637", "H 1.364 2.183 -3.885", "H 0.407 3.708 -2.214", "H 1.488 3.876 0.948", "H 2.088 1.734 1.471", "H 0.496 2.796 2.723", "H -0.847 -3.751 -0.822", "H 1.969 0.034 1.026", "H 1.093 -0.882 -0.342", "H -0.330 -0.800 3.312", "H -1.949 -0.385 0.363", "H -1.437 -1.381 1.558", "H -0.223 -2.327 3.085", "H 1.080 -1.151 1.511", "H -1.858 -1.982 0.113", "H -1.772 -3.050 -1.852"], "intermediate 2": ["O 0.247 -1.092 -1.346", "Ge -0.238 0.589 -1.822", "O -1.212 1.246 -0.449", "Si 1.581 1.897 -2.662", "Si 1.391 2.397 1.173", "F -1.539 0.275 -2.996", "O 1.499 -1.152 0.867", "O -2.286 -0.606 0.933", "O -0.401 -1.321 2.647", "O -2.079 -2.508 -0.838", "H -0.539 -1.682 -1.223", "H -0.537 1.740 0.136", "H 1.167 3.311 -2.553", "H 2.743 1.572 -1.809", "H 1.797 1.487 -4.069", "H 2.433 3.429 0.775", "H 2.385 1.231 1.343", "H 1.294 2.740 2.651", "H -2.739 -2.515 -1.551", "H 1.869 -0.238 0.996", "H 1.007 -1.153 -0.052", "H -0.538 -2.197 3.048", "H -1.874 0.187 0.404", "H -1.619 -0.859 1.644", "H -0.260 -0.710 3.391", "H 0.791 -1.266 1.588", "H -2.301 -1.381 0.279", "H -2.040 -3.420 -0.505"], "saddle 3": ["O 0.303 -1.115 -1.684", "Ge -0.310 0.591 -1.805", "O -1.455 0.858 -0.465", "Si 1.485 2.152 -2.070", "Si -0.160 2.668 1.686", "F -1.378 0.478 -3.231", "O 1.889 -1.529 0.206", "O -1.882 -1.145 0.945", "O 0.440 -0.892 2.239", "O -1.603 -2.948 -0.954", "H -0.410 -1.789 -1.537", "H -1.016 1.589 0.294", "H 2.385 1.924 -0.919", "H 2.149 1.852 -3.358", "H 0.886 3.502 -2.053", "H 0.599 1.803 2.691", "H -0.993 3.474 2.660", "H 0.934 3.666 1.374", "H -1.267 -3.835 -0.745", "H 2.665 -0.944 0.130", "H 1.252 -1.350 -0.620", "H 0.504 0.066 2.443", "H -1.753 -0.278 0.328", "H -1.060 -1.160 1.518", "H 0.633 -1.360 3.069", "H 1.374 -1.264 1.052", "H -1.819 -1.925 0.310", "H -2.392 -3.088 -1.503"], "the products' complex": ["O -0.897 -1.816 0.534", "Ge -1.001 -0.489 1.743", "O -1.269 0.971 0.745", "Si 0.671 -0.411 3.468", "Si 2.151 -1.188 -0.791", "F -2.647 -0.700 2.402", "O 0.903 2.472 0.155", "O -1.797 -1.710 -2.025", "O 0.204 2.019 -2.503", "O -1.932 0.821 -1.752", "H -0.581 -2.656 0.904", "H -0.454 1.531 0.630", "H -0.042 -0.211 4.749", "H 1.383 -1.706 3.419", "H 1.554 0.727 3.136", "H 1.921 -0.359 0.418", "H 2.043 -2.624 -0.440", "H 1.159 -0.838 -1.832", "H -2.666 -2.135 -2.099", "H 0.896 3.397 0.447", "H 1.735 2.103 0.494", "H 0.581 2.213 -1.612", "H 3.518 -0.909 -1.302", "H -1.908 -0.189 -1.965", "H -1.497 -1.875 -1.096", "H 0.843 1.426 -2.929", "H -1.090 1.262 -2.149", "H -1.780 0.873 -0.747"], "saddle 4": ["O 0.748 -0.888 -1.084", "Ge -0.013 0.722 -1.480", "O -1.461 0.956 -0.390", "Si 1.306 2.411 -2.539", "Si 1.300 2.389 1.055", "F -1.057 0.086 -2.828", "O 1.541 -0.887 1.275", "O -2.194 -1.284 0.640", "O -0.568 -1.620 2.686", "O -1.196 -2.856 -1.182", "H 0.110 -1.629 -1.237", "H -1.263 1.589 0.323", "H 2.714 2.056 -2.266", "H 1.005 2.391 -3.991", "H 0.918 3.699 -1.929", "H 2.277 3.425 0.560", "H 1.683 2.335 2.521", "H 0.037 3.222 1.159", "H -1.726 -2.961 -1.990", "H 1.532 0.127 1.290", "H 1.230 -1.033 0.279", "H -0.541 -2.524 3.043", "H -1.947 -0.361 0.264", "H -1.624 -1.427 1.462", "H -0.752 -1.043 3.447", "H 0.778 -1.184 1.867", "H -1.876 -1.955 -0.053", "H -0.961 -3.756 -0.902"], "intermediate 3": ["O 1.074 -0.965 0.133", "Ge 0.837 0.070 -1.447", "O -1.286 -1.212 -1.465", "Si 1.165 -1.296 -3.392", "Si -0.491 2.019 -0.972", "F 2.506 0.823 -1.244", "O 0.492 1.121 3.134", "O -3.117 -0.411 0.431", "O -0.790 -0.965 1.827", "O 2.690 -0.008 1.887", "H 0.239 -1.016 0.768", "H -1.990 -0.917 -0.839", "H 0.197 -0.854 -4.422", "H 2.556 -1.113 -3.871", "H 0.921 -2.708 -3.012", "H -0.393 2.267 0.487", "H 0.107 3.144 -1.729", "H -1.898 1.803 -1.376", "H -3.488 0.485 0.373", "H 1.811 -0.592 0.744", "H 0.457 1.238 4.096", "H 0.241 1.982 2.762", "H -1.142 -2.147 -1.246", "H -3.876 -0.993 0.598", "H -1.652 -0.698 1.434", "H -0.482 -0.207 2.374", "H 3.302 0.668 1.557", "H 2.010 0.482 2.408"], "intermediate 4": ["O -0.463 0.075 1.466", "Ge 0.896 0.634 0.389", "O 1.652 -1.527 0.537", "Si 0.529 0.261 -1.958", "Si 2.885 1.285 1.568", "F -3.014 0.008 -1.343", "O -0.191 -3.292 -0.422", "O -2.197 -1.532 0.275", "O 0.027 2.542 0.478", "O -2.435 2.466 -0.333", "H -0.154 -0.198 2.345", "H 2.495 -1.727 0.099", "H -0.242 1.388 -2.530", "H -0.168 -1.027 -2.154", "H 1.883 0.207 -2.561", "H 4.021 0.491 1.046", "H 3.113 2.734 1.357", "H 2.660 0.994 3.004", "H -2.651 -0.711 -0.658", "H 1.009 -2.210 0.208", "H -0.221 -4.165 0.004", "H -0.049 -3.474 -1.365", "H -1.600 -2.229 -0.090", "H -1.581 -0.959 0.812", "H 0.475 3.233 -0.040", "H -0.947 2.537 0.178", "H -2.663 1.580 -0.698", "H -3.068 2.616 0.387"]}, "run_times": ["search by a learned potential (OrbMol-v2) plus a model of solvation (28 atoms): 695 s on 32 vCPUs (AMD EPYC).", "convergence of saddles, with the descents to their ends, by B3LYP-D4 in C-PCM water, in PySCF, 12 runs (28 atoms): 294 to 1,929 s each on 8 vCPUs (AMD EPYC, Intel Xeon).", "relaxation of the lowest candidates by B3LYP-D4 in C-PCM water, in PySCF, 10 runs (28 atoms): 59 to 680 s each on 8 vCPUs (AMD EPYC, Intel Xeon).", "vibrations by B3LYP-D4 in C-PCM water, in PySCF, 10 runs (28 atoms): 408 to 885 s each on 32 vCPUs (AMD EPYC, Intel Xeon).", "def2-TZVPD single points in PySCF, in four functionals in SMD water, and in ωB97M-V also in C-PCM and a vacuum, 20 runs (2 to 28 atoms): 11 to 1,459 s each on 4 vCPUs (AMD EPYC, Intel Xeon).", "search by a learned potential (OrbMol-v2) plus a model of solvation, 3 runs (13 to 15 atoms): 35 to 392 s each on 16 vCPUs (AMD EPYC, Intel Xeon).", "relaxation of the lowest candidates by B3LYP-D4 in C-PCM water, in PySCF, 9 runs (2 to 15 atoms): 12 to 165 s each on 4 vCPUs (AMD EPYC, Intel Xeon).", "vibrations by B3LYP-D4 in C-PCM water, in PySCF (13 atoms): 110 s on 16 vCPUs (Intel Xeon).", "vibrations by B3LYP-D4 in C-PCM water, in PySCF, 4 runs (2 to 15 atoms): 7 to 311 s each on 4 vCPUs (AMD EPYC).", "search by a learned potential (OrbMol-v2) plus a model of solvation, 3 runs (2 to 10 atoms): 11 to 65 s each on 4 vCPUs (AMD EPYC)."]}